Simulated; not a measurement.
{"formula": "Ca3PtZn", "space_group": "P2_1/c", "property": "Bader charges", "method": {"name": "r²SCAN, with Bader's analysis of the density", "program": "our DFT code", "known_error": "In our tests on over 100 crystals, our DFT code's and VASP's mean charges of an element differed by 0.01 e in the median, and by about 0.3 e at most, in perchlorates, where our DFT code's match a calculation with all the electrons."}, "notes": ["A Bader charge is not an oxidation state: in a salt it's usually smaller, and in an alloy it also counts how the atoms share the space.", "Our own script averages the atoms' charges, and gives any maximum of the density on a bond between two like atoms of a non-metal or metalloid to those atoms.", "Electrons between the atoms, as in an electride, count as an atom's unless the density has a maximum there.", "The values leave out spin–orbit coupling."], "values": {"mean_charges_e": {"Ca": 1.27, "Pt": -2.48, "Zn": -1.32}, "mean_basin_volumes_Å3": {"Ca": 16.9, "Pt": 43.5, "Zn": 39.4}}, "structure": {"cell": {"a": 6.707, "b": 7.76, "c": 10.273, "beta": 90.19}, "sites": [["Ca", "4e", 0.1778, 0.1425, 0.4124], ["Ca", "4e", 0.2182, 0.5301, 0.6065], ["Ca", "4e", 0.2882, 0.5223, 0.2199], ["Pt", "4e", 0.0513, 0.7211, 0.8512], ["Zn", "4e", 0.4103, 0.7017, 0.9304]], "relaxed_in": "r²SCAN", "starting_structure": "a calculated one from the Alexandria database"}, "ground_state": {"method": "r²SCAN", "program": "our DFT code", "energy_above_hull_meV_per_atom": 68, "magnetic_order": "none"}, "run_times": {"this_property": ["Our DFT code, r²SCAN single point with Bader charges (20 atoms, 180 k-points): 54 s on 16 vCPUs (Intel Xeon)."]}}